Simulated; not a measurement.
{"formula": "Nb2Se3", "space_group": "P3m1", "property": "band gap", "method": {"name": "HSE06, without phonons or spin–orbit coupling", "program": "dft", "known_error": "In our tests HSE06 left no gap in two magnets that are measured to have one of about 1 eV or more."}, "notes": ["The calculation keeps the crystal's symmetry, so it could miss a gap that needs orbitals or charges to order, or atoms to pair.", "Spin–orbit coupling, which is left out, can open a gap in a partly filled 4d or 5d shell.", "An atomic sphere holds only a third to three quarters of a 4d or 5d ion's spin."], "caution": "The crystal's structure or ground state is in some doubt; see the notes after the results.", "values": {"band_gap_eV": 0.0, "sizes_of_the_largest_moments_within_atomic_spheres_μB": {"Nb": 0.2}}, "measured": ["Measured on Nb2Se3 (P21/m): band gap 0 eV (a metal, no gap)."], "structure": {"cell": {"a": 3.438, "c": 9.92}, "sites": [["Nb", "1a", 0, 0, 0], ["Nb", "1a", 0, 0, 0.3508], ["Se", "1b", "1/3", "2/3", 0.1703], ["Se", "1b", "1/3", "2/3", 0.8311], ["Se", "1c", "2/3", "1/3", 0.5179]], "relaxed_in": "r²SCAN+rVV10", "starting_structure": "a calculated one from the Materials Project"}, "ground_state": {"method": "r²SCAN+rVV10", "program": "dft", "energy_above_hull_meV_per_atom": 94, "band_gap_eV": 0.0, "magnetic_order": "ferromagnetic", "kind_of_order_is_decided_in_this_method": false}, "notes_on_the_results": {"notes": ["Neither spin has a gap at the Fermi level in HSE06.", "The remaining notes are on the crystal's structure and ground state.", "The crystal's relaxation moved far from the starting structure.", "Another structure of this formula, a measured one (COD 2107255) in space group P2_1/m, lies 65 meV per atom below the crystal.", "The magnetic order is undecided, since the lowest states are too close to rank with confidence. DFT often gives a metal weak moments that the real one lacks, so this one's may not be real."]}, "run_times": {"this_property": ["HSE06 single point with band energies, 2 runs (5 atoms, 192 k-points, bands at 4 k-points, spin-polarised): 49 to 87 s each on 16 vCPUs (AMD EPYC).", "PBEsol+U single point, 5 runs (5 atoms, 36 k-points, spin-polarised): 4 to 7 s each on 4 vCPUs (AMD EPYC), summing to 29 s.", "PBEsol+U search for the lowest filling of the orbitals (5 atoms, 36 k-points, spin-polarised, light settings): 68 s on 4 vCPUs (AMD EPYC).", "Together these used 43 vCPU-minutes."]}}